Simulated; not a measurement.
{"formula": "Ga2AsP", "space_group": "R3m", "property": "vacancy", "of": {"defect": "As vacancy", "charge": 0}, "method": {"name": "r²SCAN supercell, relaxed in a fixed cell", "program": "dft", "known_error": "In 25 pure metals the vacancy's energy was 0.3 eV from the measured one on average and up to 1.1 eV off, and five vacancies other than O's in compounds with a gap were 0.2 to 1.1 eV too low; no alloy or metallic compound was checked, and of magnetic compounds only two oxides, whose O vacancies were 0.3 and 0.9 eV too high."}, "notes": ["It is in a supercell of 64 atoms that repeats every 11.1 Å.", "In the compound the chemical potential of As is at most its element's, and wherever it is lower, the vacancy costs less by as much.", "Only the neutral defect was calculated, though in a crystal with a gap a charged one may cost less.", "The remaining notes are on the crystal's structure and ground state.", "The gap in r²SCAN is typically 20 to 30% too narrow, by our tests."], "caution": "The crystal's structure or ground state is in some doubt; see the notes after the results.", "values": {"formation_energy_with_its_atom_put_in_its_element_eV": 3.73, "the_same_with_no_atom_moved_eV": 4.19, "element_as": "black As (space group Cmce, not its usual form)", "change_of_net_moment_muB": 0.9}, "structure": {"cell": {"a": 3.93, "c": 19.261}, "sites": [["Ga", "3a", 0, 0, 0], ["Ga", "3a", 0, 0, 0.4952], ["As", "3a", 0, 0, 0.6224], ["P", "3a", 0, 0, 0.1226]], "relaxed_in": "r²SCAN", "starting_structure": "a calculated one from the Materials Project"}, "ground_state": {"method": "r²SCAN", "program": "dft", "energy_above_hull_meV_per_atom": 10, "magnetic_order": "none"}, "notes_on_the_results": {"notes": ["Relaxing moves the nearest atoms: 4 Ga by between 0.38 Å inwards and 0.08 Å outwards. The distances that shorten by 0.4 Å or more, to under 3.6 Å, are 3 Ga–Ga from 3.93 to 3.26 Å.", "The crystal's gap in r²SCAN is 1.46 eV, and the vacancy leaves 1.0 electrons in it, about 0.7 eV above the valence band (from 0.6 to 1.4 eV in this cell), and 3.0 empty states in it, about 1.0 eV above the valence band (from 0.6 to 1.4 eV in this cell). Further empty levels lie down to about 0.2 eV under the conduction band.", "The final run's finer k-points raised the vacancy's energy by 0.25 eV, which is included. A learned potential (PET-OMat) gave DFT its first guess, and found no other low minimum by pushing the atoms around this vacancy. From the undistorted crystal, DFT reached the same energy.", "The remaining notes are on the crystal's structure and ground state.", "Another structure of this formula, one from Alexandria in space group I-42d, lies 6 meV per atom below the crystal."]}, "run_times": {"this_property": ["The learned potential PET-OMat, relaxations of a supercell with a vacancy (63 atoms, 1 defect position): 27 s on 16 vCPUs (Intel Xeon).", "r²SCAN relaxation in a fixed cell, 5 runs (4 k-points): from 18 s (63 atoms, 4 steps) to 66 s (63 atoms, spin-polarised, 7 steps) on 16 vCPUs (AMD EPYC), summing to 3.3 min.", "r²SCAN single point, 6 runs (63 atoms, spin-polarised): from 20 s (4 k-points) to 91 s (3×3×3 k-mesh) on 16 vCPUs (AMD EPYC), summing to 3.4 min.", "r²SCAN single point, 2 runs (4 atoms): 6 s (432 k-points) and 10 s (64 k-points) on 4 vCPUs (AMD EPYC).", "Together these used 1.9 vCPU-hours.", "Its runs, timed or not, include those on the perfect crystal, but not any shared ones behind its element's energy."]}}